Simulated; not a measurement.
{"formula": "RbKNa2Te2", "space_group": "P4mm", "property": "spin–orbit splittings at the band edges", "method": {"name": "r²SCAN with spin–orbit coupling", "program": "dft", "known_error": "In our tests on 11 semiconductors with no atom heavier than tellurium, r²SCAN's split-off energies were typically 5% under the measured ones (in Carrier and Wei, arXiv:cond-mat/0403409), while its gaps are usually too narrow, and its spin splittings have had only one test against measurement (Sakano et al., arXiv:1205.3005)."}, "notes": ["The bands, and so the gap, were made self-consistent with spin–orbit coupling, with no atom moved.", "The remaining notes are on the crystal's structure and ground state.", "The gap in r²SCAN+rVV10 is typically 20 to 30% too narrow, by our tests.", "With spin–orbit coupling a gap in r²SCAN+rVV10 is usually too narrow, so it needn't be nearer the real one than the gap without."], "structure": {"cell": {"a": 5.076, "c": 8.264}, "sites": [["Rb", "1a", 0, 0, 0], ["K", "1b", 0.5, 0.5, 0.3069], ["Na", "2c", 0.5, 0, 0.6535], ["Te", "1a", 0, 0, 0.4349], ["Te", "1b", 0.5, 0.5, 0.8732]], "relaxed_in": "r²SCAN+rVV10", "starting_structure": "a calculated one from the Open Quantum Materials Database"}, "values": {"r²SCAN_gap_without_the_coupling_eV": 2.63, "r²SCAN_gap_with_the_coupling_eV": 2.39, "valence_top_at": "Z", "conduction_bottom_at": "Γ", "valence_spin_splitting_meV": 0, "valence_spin_splitting_coefficient_α_eV_Å": "under 0.05", "conduction_spin_splitting_meV": 0, "conduction_spin_splitting_coefficient_α_eV_Å": "under 0.05"}, "ground_state": {"method": "r²SCAN+rVV10", "program": "dft", "energy_above_hull_meV_per_atom": 9, "magnetic_order": "none"}, "notes_on_the_results": {"notes": ["Without the coupling, neither edge is a threefold level that lies clear of the other bands, so no split-off energy is given.", "Spins at the valence edge: the band's two branches lie within 1 meV of each other. Near Z they have no splitting that is linear in k, or one with a coefficient under 0.05 eV Å.", "Spins at the conduction edge: the band's two branches lie within 1 meV of each other. Near Γ they have no splitting that is linear in k, or one with a coefficient under 0.05 eV Å. The fit gives about 0.010, which is too small to be resolved here."]}, "run_times": {"this_property": ["r²SCAN single point, 2 runs (6 atoms): 5 s (75 k-points) and 5 s (192 k-points) on 4 vCPUs (AMD EPYC).", "r²SCAN single point with band energies, 4 runs (6 atoms, 75 k-points): from 3 s (bands at 7 k-points) to 11 s (bands at 4 k-points) on 4 vCPUs, summing to 22 s.", "r²SCAN+SOC single point with band energies (6 atoms, 75 k-points, with a search for the band edges over many further k-points): 11 s on 16 vCPUs (AMD EPYC).", "Together these used 5.1 vCPU-minutes."]}}